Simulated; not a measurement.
{"material": "amorphous TiO₂ on Si₃Ge", "family": "amorphous insulators on silicon, germanium and other cubic channels", "design": {"channel": "Si3Ge", "host": "Ti", "guest": null, "share": 0.2, "nitrogen": 0}, "what": "one periodic stack of amorphous TiO₂ and Si₃Ge(001), with two interfaces", "formula": "Ti39Ge24O94Si64", "method": "A stack is periodic, with two abrupt interfaces on Si₃Ge(001), and has no native oxide, interlayer, hydrogen or fixed charge. The insulator has just enough extra anions to take the electrons of the faces' cut bonds. The channel is an unstrained, ordered cell of eight atoms, and not a random alloy. The insulator was melted and quenched between the faces by the learned potential PET-MAD, with every mass set to 25 u, under restraints that keep the channel whole, its back bonds free of anions, the anions apart and the film unpolarised. Then r²SCAN relaxed it for up to about eight steps at one k-point, with the channel's inner planes held, and lined up the two sides by the potentials at their atoms. The insulator's edges are medians over 6 cells of the glass alone, which PET-MAD quenched and r²SCAN relaxed. They are from PBE0 with 1/ε∞ of exact exchange, in one snapshot of PET-MAD's zero-point and 300 K vibrations. The channel's edges are HSE06's at r²SCAN's lattice, with the valence edge raised as spin–orbit coupling raises r²SCAN's. The code is our DFT code, but for the channel's lattice and spin–orbit shift and the glass's ε∞, which are VASP's.", "check_against_measurements": {"summary": "This method failed its check, against internal photoemission from one group on 12 channels and photoemission from seven groups on silicon. Between channels, a change in the insulator's conduction edge over the channel's valence edge was 0.68 eV off (root mean square), where 0.5 was allowed and predicting no change gives 0.70. A change of insulator was 0.69 eV off for electrons, against 0.64, and 0.87 for holes, against 0.92. Without silica, both were about twice as far off as predicting no change. Against internal photoemission, the conduction edges of insulators other than silica lay 0.5 eV too low on silicon, on average, and 0.5 eV too high on germanium. Barriers for holes were 0.7 eV too high on average, and Al₂O₃'s and HfO₂'s on silicon 0.9 to 2.3 eV too high. Nine of the alloy channels weren't compared, SiGe among them. The channel's gap, which the barrier for electrons subtracts, is unchecked, as are the density, the permittivity and the bonds.", "properties": {}}, "caveats": ["The potential feels no long-range field, and it sets where the ions near the interface end up, and so the interface's dipole. Melting eight pairs again in r²SCAN moved their mean barriers by up to 0.7 eV, and the standard errors leave that out.", "A stack has a gap if r²SCAN gives it over 0.3 eV at its one k-point. The others are averaged in, and the mean is unsound if they are the majority.", "By our own rule, a cell is partly crystallised if its cations' strongest Bragg peak is over half a perfect crystal's. Glassy ones have 0.15 to 0.4 of it, and some lie between.", "The hybrid's gaps of these glasses can miss those of real films by about 2 eV either way. Silica's is 9.9 eV against a measured 8.9 (Afanas'ev and Stesmans, 2000)."], "against_photoemission": "This very pair wasn't compared. In the check's TiO₂ on Si, the barrier for holes is 1.13 eV above one group's measured value. This design may miss by another amount.", "this_stack": {"electron_barrier_ev": 0.325, "hole_barrier_ev": 3.419, "r2scan_gap_at_one_k_point_ev": 0.448}, "mean_of_all_stacks": {"electron_barrier_ev": null, "hole_barrier_ev": null, "percent_with_a_gap": 40.0}, "partly_crystallised": false, "strongest_bragg_peak_of_the_cations": 0.316, "mean_atom_of_the_channel_faces": {"bonds_to_insulator_anions": 2.062, "bonds_to_insulator_cations": 0.0, "bonds_along_the_face": 0.0, "share_with_under_four_bonds": 0.0}, "largest_force_left_ev_angstrom": 0.059, "quench_ps": 13.8, "structure_from_learned_potential": {"lattice_angstrom": [[10.99, 0.0, 0.0], [0.0, 10.99, 0.0], [0.0, 0.0, 30.68]], "sites_fractional": [["Si", 0.9751, 0.9783, 0.4499], ["Si", 0.2803, 0.2742, 0.4487], ["Si", 0.0255, 0.5168, 0.4532], ["Si", 0.2339, 0.7176, 0.4525], ["Si", 0.5248, 0.0204, 0.451], ["Si", 0.7299, 0.2212, 0.4477], ["Si", 0.4795, 0.482, 0.4516], ["Si", 0.7818, 0.7675, 0.4465], ["Ge", 0.1258, 0.3726, 0.4062], ["Si", 0.384, 0.128, 0.4054], ["Ge", 0.1263, 0.8687, 0.4085], ["Si", 0.3761, 0.622, 0.4052], ["Ge", 0.6231, 0.3724, 0.4065], ["Si", 0.8751, 0.1208, 0.4036], ["Ge", 0.6254, 0.8708, 0.4061], ["Si", 0.8893, 0.625, 0.4045], ["Si", 0.9996, 0.2488, 0.3599], ["Ge", 0.2517, 0.0006, 0.3614], ["Si", 0.0042, 0.751, 0.3584], ["Ge", 0.2499, 0.4996, 0.3586], ["Si", 0.5012, 0.2509, 0.3583], ["Ge", 0.7486, 0.9983, 0.358], ["Si", 0.4985, 0.7484, 0.3601], ["Ge", 0.7531, 0.5014, 0.3608], ["Si", 0.1236, 0.1264, 0.3134], ["Si", 0.3764, 0.3736, 0.3134], ["Si", 0.1236, 0.6264, 0.3134], ["Si", 0.3764, 0.8736, 0.3134], ["Si", 0.6236, 0.1264, 0.3134], ["Si", 0.8764, 0.3736, 0.3134], ["Si", 0.6236, 0.6264, 0.3134], ["Si", 0.8764, 0.8736, 0.3134], ["Si", 0.9986, 0.0014, 0.2696], ["Si", 0.2514, 0.2486, 0.2696], ["Si", 0.9986, 0.5014, 0.2696], ["Si", 0.2514, 0.7486, 0.2696], ["Si", 0.4986, 0.0014, 0.2696], ["Si", 0.7514, 0.2486, 0.2696], ["Si", 0.4986, 0.5014, 0.2696], ["Si", 0.7514, 0.7486, 0.2696], ["Ge", 0.1236, 0.3736, 0.2249], ["Si", 0.3764, 0.1264, 0.2249], ["Ge", 0.1236, 0.8736, 0.2249], ["Si", 0.3764, 0.6264, 0.2249], ["Ge", 0.6236, 0.3736, 0.2249], ["Si", 0.8764, 0.1264, 0.2249], ["Ge", 0.6236, 0.8736, 0.2249], ["Si", 0.8764, 0.6264, 0.2249], ["Si", 0.9986, 0.2486, 0.1791], ["Ge", 0.2514, 0.0014, 0.1791], ["Si", 0.9986, 0.7486, 0.1791], ["Ge", 0.2514, 0.5014, 0.1791], ["Si", 0.4986, 0.2486, 0.1791], ["Ge", 0.7514, 0.0014, 0.1791], ["Si", 0.4986, 0.7486, 0.1791], ["Ge", 0.7514, 0.5014, 0.1791], ["Si", 0.1236, 0.1264, 0.1343], ["Si", 0.3764, 0.3736, 0.1343], ["Si", 0.1236, 0.6264, 0.1343], ["Si", 0.3764, 0.8736, 0.1343], ["Si", 0.6236, 0.1264, 0.1343], ["Si", 0.8764, 0.3736, 0.1343], ["Si", 0.6236, 0.6264, 0.1343], ["Si", 0.8764, 0.8736, 0.1343], ["Si", 0.9956, 0.0107, 0.0909], ["Si", 0.2414, 0.2572, 0.0907], ["Si", 0.9951, 0.5027, 0.0887], ["Si", 0.2509, 0.7503, 0.0895], ["Si", 0.4953, 0.0084, 0.0924], ["Si", 0.7505, 0.2493, 0.0881], ["Si", 0.498, 0.5023, 0.0879], ["Si", 0.7469, 0.7502, 0.0912], ["Ge", 0.1058, 0.3661, 0.0421], ["Si", 0.3708, 0.1343, 0.0493], ["Ge", 0.1189, 0.8813, 0.0483], ["Si", 0.379, 0.635, 0.0426], ["Ge", 0.6125, 0.3639, 0.0416], ["Si", 0.892, 0.1441, 0.0428], ["Ge", 0.6198, 0.8815, 0.0501], ["Si", 0.8657, 0.6291, 0.0444], ["Si", 0.9637, 0.2816, 0.9768], ["Ge", 0.2653, 0.9955, 0.0028], ["Si", 0.9752, 0.777, 0.0058], ["Ge", 0.2531, 0.4947, 0.9996], ["Si", 0.4538, 0.2673, 0.9975], ["Ge", 0.7721, 0.9884, 0.0075], ["Si", 0.4822, 0.7898, 0.0012], ["Ge", 0.7465, 0.4878, 0.9966], ["O", 0.7587, 0.7669, 0.8835], ["O", 0.2345, 0.9847, 0.5406], ["O", 0.4643, 0.4166, 0.6576], ["O", 0.6097, 0.3131, 0.7271], ["O", 0.9279, 0.6731, 0.7398], ["O", 0.3005, 0.7656, 0.4971], ["Ti", 0.3605, 0.3448, 0.8375], ["O", 0.8744, 0.3938, 0.9859], ["O", 0.7058, 0.0221, 0.9558], ["O", 0.062, 0.7262, 0.9676], ["Ti", 0.3988, 0.6038, 0.867], ["O", 0.3174, 0.9795, 0.664], ["O", 0.7472, 0.2747, 0.8019], ["O", 0.5314, 0.5431, 0.4962], ["Ti", 0.8105, 0.1266, 0.7935], ["O", 0.3765, 0.3794, 0.465], ["Ti", 0.1287, 0.1302, 0.5287], ["O", 0.0488, 0.6896, 0.6626], ["Ti", 0.2493, 0.8894, 0.8593], ["O", 0.0106, 0.2461, 0.546], ["O", 0.8748, 0.872, 0.9878], ["O", 0.4632, 0.1916, 0.9516], ["Ti", 0.518, 0.2747, 0.6805], ["O", 0.5939, 0.1877, 0.6387], ["O", 0.9645, 0.873, 0.805], ["Ti", 0.0651, 0.31, 0.6002], ["O", 0.2209, 0.5431, 0.944], ["Ti", 0.7709, 0.1225, 0.9137], ["O", 0.6855, 0.5025, 0.9425], ["O", 0.1325, 0.6154, 0.4672], ["O", 0.6026, 0.9746, 0.8807], ["O", 0.8581, 0.8653, 0.6402], ["Ti", 0.6412, 0.3875, 0.7784], ["O", 0.8532, 0.6978, 0.59], ["O", 0.8397, 0.1104, 0.6564], ["O", 0.5454, 0.6999, 0.8748], ["O", 0.3918, 0.58, 0.5768], ["O", 0.8623, 0.6202, 0.8292], ["O", 0.1829, 0.7455, 0.7327], ["O", 0.0679, 0.2342, 0.74], ["O", 0.0985, 0.9128, 0.6157], ["Ti", 0.9967, 0.9716, 0.8488], ["Ti", 0.2317, 0.5715, 0.5913], ["O", 0.0743, 0.4656, 0.6983], ["O", 0.4797, 0.8979, 0.7143], ["Ti", 0.3454, 0.1427, 0.912], ["O", 0.0393, 0.2481, 0.6527], ["O", 0.6357, 0.5487, 0.605], ["Ti", 0.7248, 0.8499, 0.5959], ["Ti", 0.3618, 0.886, 0.5314], ["O", 0.7219, 0.9006, 0.7225], ["O", 0.1593, 0.0364, 0.8412], ["O", 0.4814, 0.7053, 0.6566], ["O", 0.8454, 0.1084, 0.7369], ["Ti", 0.6318, 0.4194, 0.8951], ["Ti", 0.5119, 0.0506, 0.8379], ["O", 0.6299, 0.1196, 0.4644], ["O", 0.8528, 0.0399, 0.87], ["O", 0.0288, 0.0397, 0.4939], ["O", 0.2432, 0.0704, 0.9513], ["O", 0.2442, 0.5255, 0.7475], ["Ti", 0.6215, 0.8229, 0.9062], ["Ti", 0.2529, 0.6719, 0.784], ["Ti", 0.2331, 0.9938, 0.608], ["Ti", 0.1405, 0.1438, 0.7888], ["Ti", 0.0069, 0.7669, 0.6154], ["O", 0.3728, 0.8801, 0.986], ["O", 0.7483, 0.9958, 0.5725], ["Ti", 0.6478, 0.6158, 0.5302], ["O", 0.7782, 0.2574, 0.5776], ["O", 0.2954, 0.7295, 0.8901], ["O", 0.1883, 0.4144, 0.5905], ["O", 0.467, 0.9683, 0.4966], ["O", 0.2606, 0.2739, 0.8912], ["Ti", 0.4826, 0.559, 0.627], ["O", 0.0941, 0.8514, 0.8855], ["O", 0.107, 0.6578, 0.809], ["O", 0.4802, 0.3812, 0.8], ["O", 0.455, 0.1974, 0.8555], ["O", 0.2301, 0.2885, 0.7967], ["Ti", 0.4643, 0.8648, 0.6517], ["Ti", 0.9991, 0.5398, 0.832], ["Ti", 0.7042, 0.6683, 0.8373], ["O", 0.9356, 0.4286, 0.5949], ["O", 0.724, 0.5204, 0.7559], ["O", 0.1158, 0.6851, 0.5788], ["Ti", 0.8679, 0.3625, 0.5335], ["O", 0.2162, 0.0384, 0.7535], ["Ti", 0.7318, 0.1359, 0.6085], ["O", 0.2649, 0.4823, 0.8548], ["O", 0.639, 0.7693, 0.7946], ["O", 0.6699, 0.0296, 0.7997], ["O", 0.8963, 0.1814, 0.9454], ["Ti", 0.8098, 0.5427, 0.6071], ["O", 0.179, 0.149, 0.5909], ["O", 0.9701, 0.4545, 0.4961], ["O", 0.6203, 0.7593, 0.5607], ["O", 0.2263, 0.2127, 0.493], ["O", 0.0301, 0.3843, 0.8592], ["O", 0.4008, 0.6303, 0.8106], ["O", 0.8737, 0.8754, 0.464], ["O", 0.2729, 0.5877, 0.6496], ["Ti", 0.1251, 0.3957, 0.7507], ["O", 0.7652, 0.4971, 0.5429], ["Ti", 0.3603, 0.0255, 0.7242], ["O", 0.995, 0.4546, 0.7775], ["Ti", 0.9333, 0.2209, 0.6977], ["O", 0.374, 0.993, 0.8775], ["O", 0.4524, 0.9991, 0.7851], ["Ti", 0.1422, 0.4082, 0.8998], ["O", 0.077, 0.3295, 0.9472], ["O", 0.4672, 0.448, 0.8871], ["O", 0.7928, 0.281, 0.4899], ["O", 0.2741, 0.8321, 0.8074], ["O", 0.9784, 0.1183, 0.8089], ["Ti", 0.6033, 0.9016, 0.7623], ["Ti", 0.0209, 0.7953, 0.7541], ["O", 0.5704, 0.7644, 0.9601], ["Ti", 0.8583, 0.5218, 0.7215], ["O", 0.8146, 0.5583, 0.6665], ["Ti", 0.1396, 0.6924, 0.9174], ["O", 0.3776, 0.8823, 0.5929], ["O", 0.7303, 0.6924, 0.4876], ["O", 0.6702, 0.4967, 0.8438], ["O", 0.6131, 0.9119, 0.6356], ["O", 0.3674, 0.3821, 0.9874], ["O", 0.8556, 0.3532, 0.7088], ["O", 0.6866, 0.2615, 0.8992], ["Ti", 0.8452, 0.9595, 0.6897], ["O", 0.986, 0.9153, 0.7155], ["Ti", 0.1673, 0.6034, 0.6937], ["O", 0.406, 0.1741, 0.7092], ["O", 0.0504, 0.5828, 0.8912]]}, "structure_after_r2scan": {"lattice_angstrom": [[10.99, 0.0, 0.0], [0.0, 10.99, 0.0], [0.0, 0.0, 30.68]], "sites_fractional": [["Si", 0.9738, 0.9737, 0.4478], ["Si", 0.2818, 0.271, 0.4468], ["Si", 0.0254, 0.5164, 0.4497], ["Si", 0.2329, 0.7158, 0.4497], ["Si", 0.5242, 0.0185, 0.449], ["Si", 0.7298, 0.2171, 0.4458], ["Si", 0.4781, 0.4798, 0.4498], ["Si", 0.782, 0.7635, 0.4451], ["Ge", 0.1256, 0.3689, 0.4055], ["Si", 0.3843, 0.126, 0.4042], ["Ge", 0.1265, 0.8681, 0.4073], ["Si", 0.3768, 0.6209, 0.4042], ["Ge", 0.6242, 0.3715, 0.4063], ["Si", 0.8759, 0.1188, 0.4028], ["Ge", 0.6241, 0.8669, 0.406], ["Si", 0.8883, 0.6236, 0.4029], ["Si", 0.9988, 0.2474, 0.359], ["Ge", 0.2515, 0.0004, 0.3603], ["Si", 0.0037, 0.7503, 0.3575], ["Ge", 0.2495, 0.4985, 0.358], ["Si", 0.5014, 0.2507, 0.3578], ["Ge", 0.7476, 0.9966, 0.3577], ["Si", 0.4979, 0.7474, 0.3591], ["Ge", 0.7522, 0.5006, 0.3597], ["Si", 0.1236, 0.1264, 0.3134], ["Si", 0.3764, 0.3736, 0.3134], ["Si", 0.1236, 0.6264, 0.3134], ["Si", 0.3764, 0.8736, 0.3134], ["Si", 0.6236, 0.1264, 0.3134], ["Si", 0.8764, 0.3736, 0.3134], ["Si", 0.6236, 0.6264, 0.3134], ["Si", 0.8764, 0.8736, 0.3134], ["Si", 0.9986, 0.0014, 0.2696], ["Si", 0.2514, 0.2486, 0.2696], ["Si", 0.9986, 0.5014, 0.2696], ["Si", 0.2514, 0.7486, 0.2696], ["Si", 0.4986, 0.0014, 0.2696], ["Si", 0.7514, 0.2486, 0.2696], ["Si", 0.4986, 0.5014, 0.2696], ["Si", 0.7514, 0.7486, 0.2696], ["Ge", 0.1236, 0.3736, 0.2249], ["Si", 0.3764, 0.1264, 0.2249], ["Ge", 0.1236, 0.8736, 0.2249], ["Si", 0.3764, 0.6264, 0.2249], ["Ge", 0.6236, 0.3736, 0.2249], ["Si", 0.8764, 0.1264, 0.2249], ["Ge", 0.6236, 0.8736, 0.2249], ["Si", 0.8764, 0.6264, 0.2249], ["Si", 0.9986, 0.2486, 0.1791], ["Ge", 0.2514, 0.0014, 0.1791], ["Si", 0.9986, 0.7486, 0.1791], ["Ge", 0.2514, 0.5014, 0.1791], ["Si", 0.4986, 0.2486, 0.1791], ["Ge", 0.7514, 0.0014, 0.1791], ["Si", 0.4986, 0.7486, 0.1791], ["Ge", 0.7514, 0.5014, 0.1791], ["Si", 0.1236, 0.1264, 0.1343], ["Si", 0.3764, 0.3736, 0.1343], ["Si", 0.1236, 0.6264, 0.1343], ["Si", 0.3764, 0.8736, 0.1343], ["Si", 0.6236, 0.1264, 0.1343], ["Si", 0.8764, 0.3736, 0.1343], ["Si", 0.6236, 0.6264, 0.1343], ["Si", 0.8764, 0.8736, 0.1343], ["Si", 0.9973, 0.009, 0.0907], ["Si", 0.242, 0.2557, 0.0904], ["Si", 0.9958, 0.5021, 0.0888], ["Si", 0.2515, 0.749, 0.0896], ["Si", 0.4974, 0.006, 0.0923], ["Si", 0.7508, 0.2476, 0.0884], ["Si", 0.5, 0.4997, 0.0878], ["Si", 0.7474, 0.7486, 0.0908], ["Ge", 0.1089, 0.3687, 0.0415], ["Si", 0.371, 0.1304, 0.0493], ["Ge", 0.1184, 0.8774, 0.0476], ["Si", 0.3808, 0.6324, 0.0428], ["Ge", 0.6147, 0.3606, 0.0404], ["Si", 0.8889, 0.1398, 0.0426], ["Ge", 0.6202, 0.8789, 0.049], ["Si", 0.8658, 0.6259, 0.0437], ["Si", 0.9725, 0.276, 0.9827], ["Ge", 0.268, 0.9884, 0.0037], ["Si", 0.9724, 0.775, 0.0054], ["Ge", 0.2609, 0.4893, 0.0009], ["Si", 0.4551, 0.2609, 0.9976], ["Ge", 0.7721, 0.9857, 0.0071], ["Si", 0.4822, 0.7844, 0.0017], ["Ge", 0.7531, 0.4805, 0.9955], ["O", 0.7568, 0.7452, 0.881], ["O", 0.2377, 0.9785, 0.5389], ["O", 0.4668, 0.405, 0.6552], ["O", 0.6061, 0.3018, 0.7268], ["O", 0.9283, 0.6516, 0.739], ["O", 0.2998, 0.7634, 0.4947], ["Ti", 0.3634, 0.3305, 0.8381], ["O", 0.879, 0.3903, 0.98], ["O", 0.7089, 0.029, 0.9552], ["O", 0.058, 0.7207, 0.9667], ["Ti", 0.3921, 0.587, 0.8661], ["O", 0.314, 0.9684, 0.6624], ["O", 0.7442, 0.2578, 0.7999], ["O", 0.5302, 0.5408, 0.4949], ["Ti", 0.8054, 0.1094, 0.7907], ["O", 0.3747, 0.3783, 0.4636], ["Ti", 0.1312, 0.1217, 0.5263], ["O", 0.0374, 0.6785, 0.6607], ["Ti", 0.2449, 0.876, 0.8582], ["O", 0.0128, 0.2419, 0.5422], ["O", 0.8748, 0.8707, 0.9855], ["O", 0.4659, 0.1846, 0.9512], ["Ti", 0.5183, 0.2633, 0.6803], ["O", 0.5999, 0.1771, 0.6397], ["O", 0.9553, 0.8532, 0.8059], ["Ti", 0.0641, 0.299, 0.5973], ["O", 0.2237, 0.5349, 0.9443], ["Ti", 0.7884, 0.1229, 0.916], ["O", 0.6832, 0.4942, 0.9412], ["O", 0.1312, 0.6147, 0.4647], ["O", 0.5898, 0.9409, 0.878], ["O", 0.8546, 0.8536, 0.6382], ["Ti", 0.641, 0.3762, 0.779], ["O", 0.8498, 0.6864, 0.5872], ["O", 0.8469, 0.0931, 0.654], ["O", 0.5453, 0.6724, 0.8733], ["O", 0.3836, 0.5713, 0.5777], ["O", 0.861, 0.5968, 0.8281], ["O", 0.1754, 0.7301, 0.7322], ["O", 0.0636, 0.2175, 0.7381], ["O", 0.0975, 0.899, 0.6129], ["Ti", 0.9913, 0.9544, 0.8492], ["Ti", 0.2248, 0.5568, 0.5925], ["O", 0.0494, 0.4567, 0.7014], ["O", 0.4755, 0.8842, 0.7127], ["Ti", 0.347, 0.1309, 0.9132], ["O", 0.035, 0.2455, 0.6511], ["O", 0.6316, 0.5477, 0.5999], ["Ti", 0.7196, 0.8429, 0.5944], ["Ti", 0.365, 0.8788, 0.5297], ["O", 0.717, 0.8836, 0.7206], ["O", 0.1524, 0.0208, 0.8391], ["O", 0.4695, 0.6912, 0.6555], ["O", 0.8389, 0.0923, 0.7338], ["Ti", 0.6313, 0.4069, 0.8951], ["Ti", 0.5077, 0.0318, 0.8373], ["O", 0.6296, 0.1165, 0.4627], ["O", 0.8539, 0.0241, 0.8725], ["O", 0.03, 0.0334, 0.4921], ["O", 0.244, 0.0608, 0.9512], ["O", 0.2344, 0.5089, 0.7462], ["Ti", 0.617, 0.7961, 0.9048], ["Ti", 0.2473, 0.6551, 0.7834], ["Ti", 0.2307, 0.9828, 0.6062], ["Ti", 0.1351, 0.1264, 0.788], ["Ti", 0.003, 0.7549, 0.6128], ["O", 0.3742, 0.8745, 0.9845], ["O", 0.7441, 0.9906, 0.5724], ["Ti", 0.6481, 0.6103, 0.5286], ["O", 0.7876, 0.2522, 0.5787], ["O", 0.2938, 0.7167, 0.8882], ["O", 0.1911, 0.3975, 0.5873], ["O", 0.4661, 0.9646, 0.4947], ["O", 0.2634, 0.2611, 0.8909], ["Ti", 0.4828, 0.5477, 0.6251], ["O", 0.0927, 0.8392, 0.8849], ["O", 0.101, 0.6404, 0.8079], ["O", 0.4758, 0.3694, 0.7985], ["O", 0.4592, 0.182, 0.8537], ["O", 0.2232, 0.2708, 0.7963], ["Ti", 0.4576, 0.8518, 0.6506], ["Ti", 0.9992, 0.5199, 0.8347], ["Ti", 0.7035, 0.6481, 0.8354], ["O", 0.9416, 0.4266, 0.5912], ["O", 0.726, 0.5025, 0.7543], ["O", 0.1106, 0.6696, 0.5773], ["Ti", 0.8743, 0.3576, 0.5297], ["O", 0.2137, 0.0251, 0.7517], ["Ti", 0.7371, 0.1301, 0.6081], ["O", 0.2623, 0.4682, 0.8532], ["O", 0.636, 0.7498, 0.7926], ["O", 0.6687, 0.0094, 0.7985], ["O", 0.9139, 0.1741, 0.9472], ["Ti", 0.8093, 0.5308, 0.603], ["O", 0.1716, 0.1372, 0.5894], ["O", 0.9688, 0.4534, 0.4929], ["O", 0.6171, 0.7577, 0.5573], ["O", 0.2287, 0.2059, 0.4911], ["O", 0.0282, 0.3691, 0.8643], ["O", 0.3958, 0.6182, 0.8095], ["O", 0.8717, 0.8727, 0.4628], ["O", 0.256, 0.5652, 0.6513], ["Ti", 0.1212, 0.3767, 0.7523], ["O", 0.7635, 0.4868, 0.5411], ["Ti", 0.3583, 0.0128, 0.7229], ["O", 0.9972, 0.4261, 0.7825], ["Ti", 0.9321, 0.2061, 0.6956], ["O", 0.3662, 0.9838, 0.8758], ["O", 0.4507, 0.9825, 0.7837], ["Ti", 0.1456, 0.3943, 0.9035], ["O", 0.0889, 0.3158, 0.9504], ["O", 0.4641, 0.4289, 0.8844], ["O", 0.7934, 0.2738, 0.4888], ["O", 0.2641, 0.8174, 0.8058], ["O", 0.9704, 0.0984, 0.8066], ["Ti", 0.5997, 0.8834, 0.7612], ["Ti", 0.0148, 0.7758, 0.7558], ["O", 0.5668, 0.7509, 0.9598], ["Ti", 0.8576, 0.5027, 0.7169], ["O", 0.8064, 0.5407, 0.6634], ["Ti", 0.1408, 0.6793, 0.919], ["O", 0.3745, 0.872, 0.5918], ["O", 0.7336, 0.6854, 0.4864], ["O", 0.6671, 0.4766, 0.8413], ["O", 0.6073, 0.896, 0.6346], ["O", 0.3703, 0.3758, 0.985], ["O", 0.8465, 0.3335, 0.7066], ["O", 0.6947, 0.255, 0.8985], ["Ti", 0.8433, 0.9427, 0.6893], ["O", 0.9806, 0.8953, 0.7161], ["Ti", 0.1491, 0.5895, 0.6946], ["O", 0.4055, 0.1607, 0.7079], ["O", 0.0505, 0.573, 0.8917]]}, "definitions": "The barrier for holes is the channel's valence edge less the insulator's, and that for electrons is the insulator's conduction edge less the channel's. By our own rule, the glass's valence edge passes over one filled level for every 20 anions, which in oxides usually puts it 0.2 to 0.7 eV under the highest, and with nitrogen can put it further. Its conduction edge passes over up to as many empty levels that are spread over fewer than ten atoms.", "notes_on_the_results": {"why_null": "Most of this design's stacks have no gap, so charge can cross their interfaces and pin the line-up. The mean barriers are left null, as are those of each stack with no gap."}, "run_times": ["r²SCAN and HSE06 on the channel's crystal in our DFT code (8 atoms): 120 s on 16 vCPUs (Intel Xeon).", "melt, quench and vibrations of the glass with PET-MAD, 6 runs (105 atoms): 1,273 to 3,228 s each on 4 vCPUs (AMD EPYC, Intel Xeon).", "r²SCAN relaxation of the glass in our DFT code, 6 runs (105 atoms): 143 to 1,404 s each on 16 vCPUs (AMD EPYC, Intel Xeon).", "levels of the glass in our DFT code, once with HSE06 and twice with dielectric-dependent PBE0, 6 runs (105 atoms): 282 to 732 s each on 16 vCPUs (AMD EPYC).", "melt and quench of the insulator on the channel with PET-MAD, 10 runs (221 atoms): 599 to 1,635 s each on 16 vCPUs (AMD EPYC, Intel Xeon).", "r²SCAN relaxation of the stack in our DFT code, 10 runs (221 atoms): 167 to 1,242 s each on 16 vCPUs (AMD EPYC, Intel Xeon)."]}